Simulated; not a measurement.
{"formula": "Ba2Ta6O15(TeO3)2", "space_group": "C2/m", "property": "surface energy and band edges", "of": {"face": "(1 1 1)", "termination": "O, with O at 0.64 Å, Te at 0.99 Å, O at 1.36 Å, Ba at 1.65 Å and O at 2.06 Å beneath it as cut"}, "method": {"name": "r²SCAN on a slab, with HSE06 for the band edges that are marked so", "program": "dft", "known_error": "In our tests on ten faces, ionisation energies were on average 0.4 eV off in HSE06 and 0.8 in r²SCAN, and up to 1.1 and 1.7 too low (MgO), and seven faces' affinities 0.3 and 0.4 eV off on average, and up to 0.9 and 1.2; the surface energy is untested."}, "notes": ["The band edges are the crystal's own, and leave out the face's states in the gap.", "The cut isn't flat, but goes round some atoms.", "The cut breaks 6.1 Ba–O (2.78 to 3.02 Å) and 6.1 Ta–O (1.94 to 2.17 Å) bonds per nm², for the two new faces together.", "The slab is bare and stoichiometric. A learned potential (PET-OMat) chose its cut and starting positions, from which r²SCAN relaxed it, with its middle held. A reconstruction may have been missed.", "The values leave out spin–orbit coupling.", "The remaining notes are on the crystal's structure and ground state.", "In a wide-gap oxide of Ti, V, Nb, Ta, Mo or W, the gap in r²SCAN is typically 0 to 15% below the measured edge of absorption, by our tests."], "values": {"surface_energy_J_per_m2": 0.84, "ionisation_energy_eV": 7.42, "electron_affinity_eV": 4.02, "ionisation_energy_hse06_eV": 8.19, "electron_affinity_hse06_eV": 3.78, "gap_at_face_eV": 3.1, "filled_surface_states_above_valence_top_eV": 0.31, "tensile_surface_stress_averaged_over_directions_N_per_m": 1.8, "outer_atoms_move_out_from_slab_middle_A": {"O": -0.19}}, "structure": {"cell": {"a": 16.751, "b": 5.694, "c": 9.613, "beta": 96.77}, "sites": [["Ba", "4i", 0.1372, 0, 0.5283], ["Ta", "4i", 0.0996, 0, 0.9192], ["Ta", "4i", 0.3236, 0, 0.8264], ["Ta", "4i", 0.4793, 0, 0.3355], ["Te", "4i", 0.2748, 0, 0.2481], ["O", "2a", 0, 0, 0], ["O", "4h", 0, 0.2791, 0.5], ["O", "4i", 0.2093, 0, 0.8479], ["O", "4i", 0.358, 0, 0.3975], ["O", "4i", 0.4181, 0, 0.721], ["O", "8j", 0.066, 0.2412, 0.7792], ["O", "8j", 0.1454, 0.2487, 0.0536], ["O", "8j", 0.218, 0.2404, 0.3307]], "relaxed_in": "r²SCAN", "starting_structure": "a measured one from the Crystallography Open Database", "slab": {"atoms": 155, "thickness_A": 23.1, "surface_cell": {"a": 8.85, "b": 11.17, "gamma": 86.1}}}, "ground_state": {"method": "r²SCAN", "program": "dft", "energy_above_hull_meV_per_atom": 0, "magnetic_order": "none"}, "run_times": {"this_property": ["The learned potential PET-OMat, first guess at the structure, which DFT may not use (31 atoms): 15 s on 4 vCPUs (AMD EPYC).", "The learned potential PET-OMat, screening and relaxations of candidate slabs, 4 runs: from 3.4 min (at most 128 atoms, 1 face) to 32 min (at most 128 atoms, 15 faces) on 16 vCPUs, summing to 45 min.", "r²SCAN relaxation in a fixed cell, 8 runs (cell with vacuum): from 56 s (62 atoms, 6 k-points, 10 steps) to 3.0 min (186 atoms, 3 k-points, 9 steps) on 16 vCPUs, summing to 14 min.", "r²SCAN single point, 13 runs: from 9 s (62 atoms, 6 k-points, cell with vacuum) to 78 s (124 atoms, 4 k-points, cell with vacuum) on 16 vCPUs, summing to 8.2 min.", "r²SCAN single point, 3 runs (31 atoms): from 45 s (36 k-points) to 48 s (32 k-points) on 4 vCPUs (Intel Xeon), summing to 2.3 min.", "r²SCAN single point with band energies, 4 runs (cell with vacuum): from 81 s (93 atoms, 12 k-points, bands at 29 k-points) to 5.5 min (155 atoms, 6 k-points, bands at 17 k-points) on 16 vCPUs, summing to 13 min.", "r²SCAN single point with band energies, 2 runs (31 atoms, bands at 1 k-point): 19 s (12 k-points) and 21 s (16 k-points) on 4 vCPUs (Intel Xeon).", "HSE06 single point with band energies (31 atoms, 12 k-points, bands at 5 k-points): 43 s on 16 vCPUs (Intel Xeon).", "HSE06 single point, 4 runs (cell with vacuum): from 80 s (62 atoms, 3 k-points) to 4.6 min (93 atoms, 4 k-points) on 16 vCPUs, summing to 12 min.", "Together these used 25 vCPU-hours.", "These runs were for 4 cuts of its faces together."]}}